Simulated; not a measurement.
{"formula": "C26H22N6", "space_group": "P-1", "property": "band gap under pressure", "method": {"name": "r²SCAN+rVV10, from cells of slightly less and more volume with the shape and atoms relaxed, at 0 K", "program": "dft", "known_error": "In our tests of r²SCAN on nine mostly stiff crystals without moments, the gap's dE/d ln V was on average 1.0 eV from the measured one and its dE/dP 7 meV per GPa, though a soft crystal's error per GPa can be many times that."}, "notes": ["Its molecules, chains or layers are only weakly bound to one another, so the modulus, and any slope per GPa, is rough.", "The remaining notes are on the crystal's structure and ground state.", "In a crystal of molecules, the gap in r²SCAN+rVV10 was typically 35 to 45% narrower than by G₀W₀ in our tests."], "caution": "Some of these results are doubtful; see the notes after them.", "structure": {"cell": {"a": 5.501, "b": 7.764, "c": 11.705, "alpha": 97.44, "beta": 103.01, "gamma": 91.71}, "sites": [["C", "2i", 0.0212, 0.3976, 0.1832], ["C", "2i", 0.0239, 0.3078, 0.2789], ["C", "2i", 0.018, 0.0865, 0.8629], ["C", "2i", 0.0164, 0.9837, 0.5602], ["C", "2i", 0.1324, 0.9223, 0.3708], ["C", "2i", 0.1501, 0.8829, 0.2505], ["C", "2i", 0.1939, 0.8614, 0.6039], ["C", "2i", 0.1922, 0.7842, 0.7129], ["C", "2i", 0.195, 0.6077, 0.9061], ["C", "2i", 0.3223, 0.8285, 0.4329], ["C", "2i", 0.3637, 0.3722, 0.6264], ["C", "2i", 0.4092, 0.7872, 0.802], ["C", "2i", 0.4093, 0.7018, 0.8991], ["H", "2i", 0.0006, 0.046, 0.1174], ["H", "2i", 0.0264, 0.8247, 0.0656], ["H", "2i", 0.1877, 0.4722, 0.1789], ["H", "2i", 0.1943, 0.3087, 0.3472], ["H", "2i", 0.2131, 0.1116, 0.8606], ["H", "2i", 0.1973, 0.5405, 0.9819], ["H", "2i", 0.2129, 0.3233, 0.5503], ["H", "2i", 0.2902, 0.3938, 0.7055], ["H", "2i", 0.4446, 0.4947, 0.6108], ["H", "2i", 0.4237, 0.2915, 0.0304], ["H", "2i", 0.4244, 0.1406, 0.2047], ["N", "2i", 0.3425, 0.7843, 0.244], ["N", "2i", 0.3545, 0.7945, 0.5441], ["N", "2i", 0.45, 0.755, 0.3547]], "relaxed_in": "r²SCAN+rVV10", "starting_structure": "a measured one from the Crystallography Open Database"}, "values": {"gap_slope_with_pressure_meV_per_GPa": -70.8, "gap_slope_with_log_volume_eV": 0.94, "least_direct_gap_slope_with_log_volume_eV": 0.6, "hydrostatic_bulk_modulus_GPa": 13.3}, "ground_state": {"method": "r²SCAN+rVV10", "program": "dft", "energy_above_hull_meV_per_atom": 201, "band_gap_eV": 2.29, "magnetic_order": "none"}, "notes_on_the_results": {"notes": ["With 2% less and more volume (steps of 0.02 in ln V), and the shape and atoms relaxed, the pressure changes by +0.29 and −0.24 GPa, which is a bulk modulus of 13.3 GPa. Each 1% of volume changes a by 0.38%, b by 0.26% and c by 0.29%, and the angles too.", "The r²SCAN+rVV10 gap changes by −20 meV when squeezed and by +18 meV when stretched, so dE/d ln V is 0.94 eV and dE/dP is −70.8 meV per GPa.", "The least direct gap changes by −12 meV when squeezed and by +12 meV when stretched, so its dE/d ln V is 0.60 eV and its dE/dP is −44.9 meV per GPa.", "A slope of under 1 eV in the volume is within the method's error, so even its sign is unsure.", "The remaining notes are on the crystal's structure and ground state.", "Its volume ends 10% smaller than in the measured structure from which it began. The calculation leaves out thermal and zero-point expansion."]}, "run_times": {"this_property": ["r²SCAN+rVV10 relaxation in a fixed cell, 11 runs (54 atoms, 96 k-points): from 20 s (1 step) to 2.1 min (10 steps) on 16 vCPUs (Intel Xeon), summing to 16 min.", "r²SCAN+rVV10 single point with band energies, 3 runs (54 atoms, 20 k-points): from 14 s (bands at 36 k-points) to 17 s (bands at 44 k-points) on 16 vCPUs (Intel Xeon), summing to 45 s.", "Together these used 4.6 vCPU-hours."]}}